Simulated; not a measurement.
{"material": "amorphous Si₂N₂O", "defect": "In in place of Si", "method": "These results are calculated by density functional theory, in the hybrid HSE06 unless a key names another functional. The film is modelled by 6 periodic cells, with no surface, which were chosen from 32 for a low energy, a wide gap and few dangling bonds. First the learned potential PET-MAD-S 1.6 quenched 1 from the melt at about 60 K/ps, with springs to keep hot anions from pairing; learned NEP potentials quenched 5 from the melt at about 4 K/ps and a chosen density, with springs against gas molecules, and the learned PET-MAD-S 1.6 annealed those. r²SCAN then aged each by keeping whichever of over 100 local disturbances lowered it, and r²SCAN+rVV10 relaxed it to zero stress. Plain r²SCAN then relaxed its atoms once more. Each site is a random Si atom of a cell. The film only relaxes about the defect, and isn't melted or annealed with it, so an impurity that was there during growth may be bonded otherwise. Our plane-wave PAW DFT code relaxed each charge at fixed volume and spin, first in r²SCAN (500 eV) from distorted starts and from the neighbouring charges' structures, and then in HSE06 (450 eV) from the best of those, at the k-point (¼, ¼, ¼), with Γ too for the band edges. Spin–orbit coupling and zero-point motion are left out. Charged cells have Kumagai and Oba's correction, and vertical levels that of Gake et al., both in our own code, with the film's dielectric constants from perturbation theory in r²SCAN, at Γ in one to three of its cells.", "known_error": "In our tests, mostly on vacancies, H and main-group guests in oxides and nitrides, a site's thermodynamic level in HSE06 moved by 0.05 eV in VASP at the same structures (root mean square), by 0.2 in a cell four times as large, and by 0.2 with 60% more starts, which moved a mean of six sites by 0.1. Most hardly moved, and a few by 1 eV or more. Those starts moved HSE06's vertical levels by 0.4 eV, and formation energies in both HSE06 and r²SCAN by 0.2, apart from two sites in Si₃N₄. Where we compared them, HSE06's gaps of such cells lay from about 1.5 eV under measured ones (SiO₂ and AlN) to about 1 over (Nb₂O₅), so whether a level near an edge is in a real film's gap isn't settled.", "check_against_measurements": "We found no measured level of an identified defect in an amorphous nitride. In HSE06, eleven vertical levels in amorphous oxides were 0.9 eV from measured absorption, photoemission and detrapping energies (root mean square), which misses our bar of 0.6, though an absorption also has the attraction that these leave out. The error in a change was 1.2 eV, against 2.1 for predicting none. HSE06's thermodynamic levels in two silicate glasses failed against redox potentials in melts: under 80% of pairs were in order, and changes were worse than predicting none. A melt compensates each charge and these cells don't, and the errors follow the defect's charge, by about 1 eV for each unit.", "definitions": "A level is the Fermi level at which two relaxed charges are equal in energy, whatever barrier lies between them. A vertical level keeps the atoms of its first charge, and has no attraction between electron and hole. Each method's edges are its own highest filled and lowest empty levels of the same cell with nothing added. They can be tail states, and they and the film's own traps can lie on the miscoordinated atoms that a fast quench leaves. U is the level at which a charge gains an electron less that at which it loses one. It is given only at sites where every carrier is on or beside the defect, and the spin on the In changes in both steps with no bond between anions made or broken, so its mean needn't be the difference of the mean levels. A carrier counts as spread if under about half of it lies in a sphere of 15 atoms' volume. So small a cell can't hold a shallow, hydrogen-like state. A state with no unpaired electron is spin-restricted. Each method has its own state of each charge, which is the lowest that it found, except that one with a spread carrier has to be 0.7 eV lower to count, and one with a carrier trapped elsewhere 0.5 eV. Charges that weren't tried can be lower, as the film itself can trap further carriers. A bond is any contact within 0.45 Å of the covalent radii's sum that no third atom bridges at over 80°. Formation energies have the Fermi level at the method's own valence edge, and exchange atoms with tetragonal In and Si. They leave out what the glass itself gained, where undoing the defect shows a gain. If the In held all the change, its formal valence would be the charge plus 4. An atom's spin or share is that in its Voronoi cell.", "charges_tried": ["0", "−1", "−2"], "charges_left_out_as_too_large_for_the_cell": ["−3"], "site": "4 of 6", "place_angstrom": [6.31, 3.32, 1.07], "bonds_of_the_Si_that_was_there_in_r2scan": "O at 1.61, N at 1.70, N at 1.76, N at 1.79 Å", "the_host_cells_atoms_by_number_of_bonds_in_r2scan": {"N": {"2": 1, "3": 42, "4": 1}, "O": {"2": 21, "3": 1}, "Si": {"4": 43, "5": 1}}, "structure_before_relaxing_made_from_the_r2scan_host": {"lattice_angstrom": [[10.914, -0.054, 0.13], [-0.053, 10.966, 0.241], [0.13, 0.241, 10.804]], "positions_angstrom": {"N1": [7.07, 7.89, 7.65], "N2": [8.35, 8.56, 3.06], "N3": [9.15, 5.31, 3.82], "N4": [4.66, 2.95, 1.29], "N5": [0.16, 7.31, 9.92], "N6": [0.18, 7.77, 3.77], "N7": [9.4, 1.36, 2.13], "N8": [4.72, 7.59, 9.45], "N9": [7.15, 4.11, 5.3], "N10": [1.96, 6.48, 0.44], "N11": [10.13, 6.5, 1.86], "N12": [2.48, 6.41, 8.42], "N13": [0.32, 10.53, 9.38], "N14": [7.04, 9.57, 5.29], "N15": [10.69, 0.41, 7.08], "N16": [4.58, 2.88, 9.33], "N17": [0.65, 8.8, 1.21], "N18": [1.11, 5.06, 3.79], "N19": [4.57, 0.67, 7.57], "N20": [6.7, 1.43, 5.86], "N21": [6.26, 9.37, 9.93], "N22": [10.74, 10.15, 3.73], "N23": [9.74, 8.45, 8.15], "N24": [2.72, 9.41, 2.91], "N25": [6.81, 4.29, 10.28], "N26": [9.08, 0.67, 4.9], "N27": [0.22, 2.04, 4.36], "N28": [8.83, 8.58, 10.92], "N29": [4.14, 2.86, 6.56], "N30": [2.09, 1.67, 8.58], "N31": [4.63, 4.91, 4.65], "N32": [6.81, 4.12, 2.55], "N33": [9.22, 5.74, 6.67], "N34": [9.28, 2.9, 6.58], "N35": [4.42, 7.42, 1.33], "N36": [1.86, 0.17, 0.3], "N37": [9.03, 4.03, 0.93], "N38": [4.16, 11.0, 5.42], "N39": [3.83, 0.69, 2.48], "N40": [4.1, 5.25, 10.42], "N41": [7.07, 0.14, 3.15], "N42": [5.15, 9.08, 3.41], "N43": [2.75, 3.19, 3.56], "N44": [4.99, 5.14, 7.8], "O45": [4.12, 9.87, 0.55], "O46": [9.26, 8.27, 5.68], "O47": [2.71, 5.19, 6.16], "O48": [7.08, 1.91, 0.96], "O49": [8.5, 10.62, 9.13], "O50": [2.2, 10.32, 7.25], "O51": [0.53, 4.55, 7.42], "O52": [0.39, 3.21, 2.02], "O53": [0.66, 7.03, 6.59], "O54": [3.16, 6.91, 3.8], "O55": [2.4, 3.08, 10.89], "O56": [7.64, 10.5, 0.95], "O57": [7.62, 6.35, 1.67], "O58": [9.33, 3.99, 8.99], "O59": [6.92, 3.19, 7.84], "O60": [5.27, 2.46, 3.88], "O61": [7.24, 6.82, 5.12], "O62": [8.61, 6.26, 9.69], "O63": [4.64, 9.01, 7.33], "O64": [10.91, 2.27, 10.65], "O65": [2.31, 8.95, 9.78], "O66": [3.49, 5.1, 2.18], "Si67": [10.14, 1.57, 5.9], "Si68": [4.92, 8.69, 10.79], "Si69": [10.18, 0.81, 3.57], "Si70": [3.12, 10.66, 1.51], "Si71": [9.83, 4.28, 7.47], "Si72": [10.1, 2.67, 1.21], "Si73": [4.06, 10.4, 3.85], "Si74": [8.49, 4.71, 10.17], "Si75": [4.24, 4.56, 6.29], "Si76": [7.34, 8.14, 6.09], "Si77": [5.95, 3.99, 4.05], "Si78": [0.45, 7.12, 0.78], "Si79": [3.76, 2.05, 8.1], "Si80": [3.02, 5.13, 3.75], "Si81": [7.46, 0.29, 4.84], "Si82": [9.49, 7.61, 9.65], "Si83": [1.08, 3.31, 3.5], "Si84": [1.27, 9.93, 10.63], "Si85": [4.96, 1.43, 6.0], "Si86": [6.85, 9.4, 3.58], "Si87": [3.91, 3.59, 10.72], "Si88": [3.82, 10.33, 7.02], "Si89": [7.53, 2.85, 6.39], "Si90": [4.01, 2.37, 2.79], "Si91": [1.83, 7.37, 9.63], "Si92": [4.12, 6.09, 8.93], "Si93": [8.19, 5.49, 5.26], "Si94": [9.91, 10.19, 8.44], "Si95": [7.82, 0.76, 1.75], "Si96": [9.74, 8.76, 4.12], "Si97": [0.96, 9.08, 2.88], "Si98": [5.79, 8.5, 8.45], "Si99": [8.3, 4.97, 2.28], "Si100": [8.69, 7.56, 1.66], "Si101": [5.88, 3.93, 8.82], "Si102": [3.5, 6.02, 0.91], "Si103": [1.57, 5.78, 7.13], "Si104": [1.55, 1.88, 10.25], "Si105": [3.93, 7.98, 2.88], "Si106": [10.0, 7.32, 6.88], "Si107": [7.79, 9.88, 10.4], "Si108": [1.26, 0.34, 7.84], "Si109": [10.73, 6.05, 3.49], "In110": [6.31, 3.32, 1.07]}}, "gap_in_hse06_ev": 4.78, "gap_in_r2scan_ev": 3.81, "levels": [{"charges": "0/−1", "above_valence_edge_in_hse06_ev": 0.24, "below_conduction_edge_in_hse06_ev": 4.54, "above_valence_edge_in_r2scan_ev": 0.08, "notes_on_hse06": ["Here the spin changes on the atoms beside the In, and hardly on the In itself."]}, {"charges": "−1/−2", "above_valence_edge_in_hse06_ev": 4.94, "below_conduction_edge_in_hse06_ev": -0.16, "above_valence_edge_in_r2scan_ev": 4.25, "notes_on_hse06": ["Here it lies above the conduction edge, so charge −2 is at best metastable."]}], "vertical_levels": [{"from_charge": "0", "to_charge": "−1", "above_valence_edge_in_hse06_ev": 1.51, "below_conduction_edge_in_hse06_ev": 3.27}, {"from_charge": "−2", "to_charge": "−1", "above_valence_edge_in_hse06_ev": 3.53, "below_conduction_edge_in_hse06_ev": 1.25}], "states_in_hse06": [{"charge": "0", "unpaired_electrons": 1, "carriers": "on or beside the defect", "lowest_of_the_charges_tried_at_fermi_levels": "below 0.24 eV", "formation_energy_in_r2scan_ev": 4.84, "bonds_of_the_added_In": "O at 1.96, N at 2.06, N at 2.12, N at 2.25 Å", "atoms_with_most_spin": [{"atom": "N32", "spin": 0.81, "from_the_added_atom_angstrom": 2.1, "bonds": "Si at 1.76, Si at 1.78, In at 2.12 Å"}], "other_minima": [{"uncorrected_energy_over_this_in_hse06_ev": -0.46, "unpaired_electrons": 1, "carriers": "some trapped elsewhere in the film"}], "unpaired_electrons_tried_in_either_method": [1], "starts": {"HSE06": 3, "r²SCAN": 18}, "largest_force_ev_per_angstrom": 0.042, "relaxed_positions_of_atoms_that_moved_over_0.15_angstrom": {"N4": [4.06, 2.38, 1.01], "N5": [0.33, 7.64, 9.98], "N16": [4.51, 2.98, 9.2], "N17": [0.84, 8.96, 1.32], "N24": [2.68, 9.24, 3.43], "N25": [6.85, 4.52, 9.95], "N30": [2.03, 1.74, 8.38], "N32": [6.79, 4.45, 2.63], "N35": [4.33, 7.57, 1.33], "N36": [2.07, 0.45, 0.14], "N39": [3.76, 0.63, 2.61], "O45": [4.29, 10.15, 0.63], "O48": [7.03, 1.78, 0.86], "O54": [3.13, 6.75, 3.63], "O55": [2.07, 3.43, 10.37], "O59": [6.84, 3.13, 7.73], "O60": [5.32, 2.65, 3.54], "O62": [8.99, 6.21, 9.65], "O64": [10.78, 2.18, 10.6], "O65": [2.59, 9.04, 9.97], "O66": [3.74, 4.96, 2.12], "Si68": [4.83, 8.86, 10.79], "Si70": [3.57, 11.51, 1.15], "Si78": [0.55, 7.31, 0.85], "Si82": [9.64, 7.67, 9.68], "Si84": [1.49, 10.09, 10.73], "Si87": [3.64, 3.64, 10.5], "Si90": [3.87, 2.31, 2.81], "Si91": [1.98, 7.48, 9.72], "Si97": [1.04, 9.13, 3.05], "Si99": [8.42, 5.03, 2.22], "Si101": [5.87, 3.99, 8.67], "Si104": [1.42, 1.98, 10.03], "In110": [6.03, 3.47, 0.91]}}, {"charge": "−1", "unpaired_electrons": 0, "lowest_of_the_charges_tried_at_fermi_levels": "above 0.24 eV", "formation_energy_in_r2scan_ev": 4.92, "correction_included_in_hse06_ev": 0.07, "bonds_of_the_added_In": "O at 1.98, N at 2.05, N at 2.08, N at 2.27 Å", "unpaired_electrons_tried_in_either_method": [0], "starts": {"HSE06": 1, "r²SCAN": 9}, "largest_force_ev_per_angstrom": 0.011, "relaxed_positions_of_atoms_that_moved_over_0.15_angstrom": {"N4": [4.09, 2.37, 1.05], "N5": [0.36, 7.67, 9.97], "N11": [10.22, 6.61, 1.81], "N13": [0.47, 10.54, 9.4], "N17": [0.88, 8.98, 1.32], "N24": [2.69, 9.21, 3.47], "N25": [6.86, 4.52, 9.97], "N30": [2.03, 1.75, 8.39], "N32": [6.78, 4.27, 2.68], "N35": [4.34, 7.56, 1.34], "N36": [2.08, 0.46, 0.13], "N39": [3.71, 0.61, 2.62], "O45": [4.29, 10.15, 0.65], "O48": [7.02, 1.7, 0.76], "O54": [3.14, 6.73, 3.65], "O55": [2.09, 3.44, 10.4], "O56": [7.69, 10.33, 1.03], "O59": [6.85, 3.08, 7.77], "O60": [5.23, 2.54, 3.71], "O62": [9.01, 6.21, 9.63], "O65": [2.61, 9.06, 9.96], "O66": [3.69, 4.94, 2.11], "Si68": [4.83, 8.86, 10.81], "Si70": [3.57, 11.51, 1.16], "Si73": [3.96, 10.29, 3.91], "Si78": [0.58, 7.33, 0.84], "Si82": [9.67, 7.67, 9.68], "Si84": [1.51, 10.1, 10.72], "Si87": [3.67, 3.63, 10.54], "Si90": [3.86, 2.28, 2.86], "Si91": [2.01, 7.49, 9.71], "Si97": [1.04, 9.12, 3.06], "Si104": [1.43, 2.0, 10.04], "In110": [6.09, 3.43, 0.95]}}, {"charge": "−2", "unpaired_electrons": 1, "carriers": "on or beside the defect", "formation_energy_in_r2scan_ev": 9.16, "correction_included_in_hse06_ev": 0.69, "bonds_of_the_added_In": "O at 2.02, N at 2.08, N at 2.15, N at 2.58, Si at 2.65 Å", "atoms_with_most_spin": [{"atom": "In110", "spin": 0.36}, {"atom": "N4", "spin": 0.13, "from_the_added_atom_angstrom": 2.6, "bonds": "Si at 1.74, Si at 1.76, Si at 1.76, In at 2.58 Å"}, {"atom": "Si87", "spin": 0.11, "from_the_added_atom_angstrom": 2.7, "bonds": "O at 1.64, N at 1.71, N at 1.73, N at 1.74, In at 2.65 Å"}], "unpaired_electrons_tried_in_either_method": [1], "starts": {"HSE06": 1, "r²SCAN": 16}, "largest_force_ev_per_angstrom": 0.014, "relaxed_positions_of_atoms_that_moved_over_0.15_angstrom": {"N4": [3.9, 2.2, 1.11], "N5": [0.36, 7.74, 9.99], "N17": [0.87, 8.98, 1.35], "N24": [2.67, 9.14, 3.53], "N25": [6.93, 4.63, 9.9], "N30": [2.05, 1.75, 8.43], "N32": [6.87, 4.22, 2.74], "N35": [4.32, 7.54, 1.36], "N36": [2.0, 0.42, 0.16], "N39": [3.61, 0.53, 2.72], "O45": [4.23, 10.12, 0.7], "O48": [7.06, 1.8, 0.78], "O54": [3.17, 6.69, 3.69], "O55": [2.19, 3.44, 10.42], "O60": [5.22, 2.5, 3.71], "O62": [9.11, 6.21, 9.62], "O65": [2.6, 9.08, 9.97], "O66": [3.6, 4.93, 2.09], "Si68": [4.79, 8.86, 10.83], "Si70": [3.46, 11.45, 1.25], "Si73": [3.93, 10.24, 3.97], "Si78": [0.56, 7.34, 0.85], "Si82": [9.67, 7.7, 9.68], "Si84": [1.45, 10.09, 10.73], "Si90": [3.83, 2.21, 2.87], "Si91": [2.0, 7.51, 9.71], "Si97": [1.04, 9.11, 3.09], "Si104": [1.48, 2.04, 10.09], "In110": [6.08, 3.56, 0.94]}}]}